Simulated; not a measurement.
{"formula": "V2Se3", "space_group": "P-1", "property": "band gap", "method": {"name": "HSE06, without phonons or spin–orbit coupling", "program": "dft", "known_error": "In our tests HSE06 and r²SCAN disagreed on which magnets are half-metals, as on Co₂MnSi and Co₂FeSi, and we have no test of one spin's gap against measurement."}, "notes": ["HSE06 exaggerates a metal's splitting of the spins, and can make a half-metal of one that really has no such gap, or no moments.", "The calculation keeps the crystal's symmetry, so it could miss a gap that needs orbitals or charges to order, or atoms to pair.", "The remaining notes are on the crystal's structure and ground state.", "Without a U, r²SCAN can turn an insulating sulfide or selenide with moments into a metal, as r²SCAN did GaV₄S₈ in our tests, though most such metals had no gap in HSE06 either.", "r²SCAN can give a metal moments that are too large, or that the real one lacks, and can choose the wrong order.", "r²SCAN's large moments on V made several metals' volumes over 5% too large in our tests."], "values": {"band_gap_eV": 0.0, "gap_of_one_spin_eV": 1.19}, "structure": {"cell": {"a": 6.207, "b": 6.282, "c": 6.861, "alpha": 63.46, "beta": 65.14, "gamma": 62.15}, "sites": [["V", "1a", 0, 0, 0], ["V", "1h", 0.5, 0.5, 0.5], ["V", "2i", 0.2039, 0.1752, 0.4804], ["Se", "2i", 0.0881, 0.4156, 0.7428], ["Se", "2i", 0.2276, 0.911, 0.2726], ["Se", "2i", 0.4035, 0.7483, 0.7624]], "relaxed_in": "r²SCAN", "starting_structure": "a calculated one from the Open Quantum Materials Database"}, "ground_state": {"method": "r²SCAN", "program": "dft", "energy_above_hull_meV_per_atom": 22, "band_gap_eV": 0.0, "magnetic_order": "ferromagnetic"}, "notes_on_the_results": {"notes": ["The valence and conduction bands overlap, by at least 0.07 eV.", "It is a half-metal in HSE06: the minority spin has a gap of 1.19 eV, with the Fermi level about 0.2 eV above the gap's lower edge.", "In r²SCAN it is a half-metal too.", "The remaining notes are on the crystal's structure and ground state.", "The crystal's relaxation began in space group R-3 with 10 atoms in the primitive cell, and didn't keep that symmetry.", "Another structure of this formula, one built by analogy in space group P-1 too but with its atoms arranged differently, lies 18 meV per atom below the crystal."]}, "run_times": {"this_property": ["HSE06 single point with band energies, 2 runs (10 atoms, 100 k-points, bands at 17 k-points, spin-polarised): 2.5 to 2.7 min each on 16 vCPUs (AMD EPYC).", "PBEsol+U single point, 6 runs (10 atoms, 12 k-points, spin-polarised): 8 to 12 s each on 4 vCPUs (AMD EPYC), summing to 62 s.", "PBEsol+U search for the lowest filling of the orbitals (10 atoms, 12 k-points, spin-polarised, light settings): 1.8 min on 4 vCPUs (AMD EPYC).", "Together these used 94 vCPU-minutes."]}}